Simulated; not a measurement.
{"formula": "BiO(IO3)", "space_group": "Pca2_1", "property": "point defect", "of": {"defect": "interstitial O"}, "method": {"name": "r²SCAN+rVV10 supercell at one k-point, searched from several starting structures in PBEsol, relaxed in VASP, given its energies by single points in our DFT code, corrected for its size, and set against HSE06's band edges", "program": "VASP 6.6.1 for the supercells' structures, with our DFT code for their energies, our DFT code for the band edges and the permittivity, and pydefect 0.10.1 for the correction", "known_error": "This sort of defect wasn't checked systematically, but donors' levels deeper than 0.1 eV were 0.4 eV from measured ones on average, and anion vacancies' 0.6 eV; formation energies were 0.5 eV off for Schottky and Frenkel pairs, nearly all in halides, and a like calculation of neutral oxygen vacancies was 0.8 eV off. All those tests but the oxygen vacancies' had VASP's energies for the supercells, and not our DFT code's. The cells weren't relaxed again in our DFT code, which would usually change the energies only slightly. A capture's relaxation and emission peak are more sensitive to that."}, "notes": ["Charges from +2 to −2 were calculated, in a supercell of 96 atoms whose images lie 11.4 Å apart. There, at one mean-value k-point, away from Γ, VASP relaxed 16 defect structures with PBEsol, and then, with r²SCAN+rVV10, the best at each charge that the defect held. A relaxation stops, often at its first step in the second functional, once it is predicted to gain under 4 meV more in the first or 8 meV in the second, and that gain is counted. One that runs out of steps may have up to 50 meV left. The size correction (after Kumagai and Oba) uses a static permittivity of 17 to 41 by axis.", "Each charge's spin was chosen at a k-point that splits degenerate levels, and in PBEsol unless another came close there, so a higher one may be the true one. Only its likeliest places were calculated, so a lower one may have been missed. Only the nearest neighbours are listed, so longer bonds may be left out. In such a compound of Bi, HSE06's gap may be too wide as well as too narrow, and the levels' depths err with it. The edges' error also passes into the formation energies of charged states, and of those with a shallow or localised carrier.", "The remaining notes are on the crystal's structure and ground state.", "Without spin–orbit coupling, a wide gap in r²SCAN+rVV10 of an oxide of Bi is typically within about 10% of the measured edge of absorption.", "With spin–orbit coupling a gap in r²SCAN+rVV10 is usually too narrow, so it needn't be nearer the real one than the gap without."], "structure": {"cell": {"a": 5.621, "b": 11.016, "c": 5.702}, "sites": [["Bi", "4a", 0.016, 0.1102, 0], ["I", "4a", 0.0021, 0.368, 0.4776], ["O", "4a", 0.1177, 0.2189, 0.3859], ["O", "4a", 0.1531, 0.7017, 0.227], ["O", "4a", 0.2398, 0.001, 0.7359], ["O", "4a", 0.2418, 0.4315, 0.1342]], "relaxed_in": "r²SCAN+rVV10", "starting_structure": "a measured one from the Crystallography Open Database"}, "values": {"host_band_gap_eV": 3.54, "stable_charges": [2, 1, 0, -2], "transition_levels": [{"charges": "+2/+1", "above_valence_band_eV": 0.89, "below_conduction_band_eV": 2.65}, {"charges": "+1/0", "above_valence_band_eV": 1.17, "below_conduction_band_eV": 2.38}, {"charges": "0/-2", "above_valence_band_eV": 1.68, "below_conduction_band_eV": 1.86}], "formation_energy_with_fermi_level_at_valence_band_top_eV": {"+2": -0.34, "+1": 0.56, "0": 1.72, "-1": 3.6, "-2": 5.09}, "formation_energy_with_fermi_level_in_mid_gap_eV": 1.54, "growth_for_these_energies": {"chemical_potentials_from_elements_at_0_K_eV": {"O": -0.28}, "in_equilibrium_with": ["I₂ gas at 1000 K and 1 bar", "solid Bi₄O₇ from the Materials Project"]}, "unpaired_electrons": {"+2": 0, "+1": 1, "0": 0, "-2": 0}, "capture_of_a_carrier": {"charge_before": -1, "captures": "hole", "zero_phonon_line_eV": 1.88, "relaxation_energy_eV": null, "mean_phonon_energy_meV": null, "huang_rhys_factor": null, "classical_barrier_to_nonradiative_capture_eV": null, "emission_peak_if_radiative_eV": null, "emission_width_at_300_K_eV": null}}, "ground_state": {"method": "r²SCAN+rVV10", "program": "our DFT code", "energy_above_hull_meV_per_atom": 0, "magnetic_order": "none"}, "notes_on_the_results": {"notes": ["Aligned by the mean electrostatic potential, HSE06's valence-band top lies 0.53 eV below r²SCAN+rVV10's, and its conduction-band bottom 0.27 eV above r²SCAN+rVV10's, whose gap is 2.74 eV with the supercell's settings. These values leave out spin–orbit coupling, which narrows the ground state's gap by 0.23 eV. Unless it is said below, a deep level stays put while those edges move, so its depth changes by that edge's shift.", "The formation energies and levels are from single points in our DFT code with r²SCAN+rVV10, at the same k-point, on the structures that VASP relaxed: the perfect cell's and the defect's at charges of +2, +1, 0, −1 and −2. The elements' energies are our DFT code's too, as the chemical potentials are. The structures, the spins, the orbitals that decide which states count and the relaxation that follows a capture are VASP's. So are r²SCAN's own gap and band edges above, and the energy by which the perfect crystal traps a carrier, which therefore compares only roughly with the energies here.", "The level (0/−2) takes more than one electron at once (negative U), and there the charge −1 lies 0.20 eV higher.", "At a charge of −2, it has 1 I at 1.94 Å and 1 Bi at 2.30 Å, and one O atom has moved 1.3 Å away from it. At a charge of 0, it has 1 O at 1.44 Å. At a charge of +1, with one unpaired electron and 60% of the atoms' spin on two O, it has 1 O at 1.38 Å. At a charge of +2, it has 1 O at 1.38 Å.", "By these energies the crystal can't form from I₂ and O₂ at 1000 K and 1 bar (−1.06 eV for I and −1.10 eV for O), so the growth that needs the least of those gases is taken, whether or not it is the best. From its element at 0 K, whatever else that would form, it costs 0.28 eV less.", "At a charge of −1 the defect can capture a hole from the valence-band top, which frees 1.88 eV. The energy that the atoms then give to phonons is uncertain, since before they move the captured carrier may lie partly in a band, so it isn't given, and nor is what follows from it. Any error in HSE06's gap passes into these energies. This capture is at the level (0/−1), 1.88 eV above the valence-band top and 1.66 eV below the conduction-band bottom. That isn't among the levels above, since the state at a charge of −1 misses being stable by 0.20 eV where it comes nearest. In that state, with one unpaired electron and 80% of the atoms' spin on two O, it has 1 I at 1.88 Å and 1 O at 2.14 Å, and one O atom has moved 0.9 Å away from it. The hole is taken from its band's edge, though by this method it first traps itself in this crystal, by 0.35 eV, which would lower the zero-phonon line by as much.", "With the Fermi level less than 0.17 eV above the valence-band top, or less than 1.00 eV below the conduction-band bottom, its energy is below zero, so it would form until it had pushed the Fermi level back."]}, "run_times": {"this_property": ["Our DFT code, r²SCAN single point (24 atoms, 24 k-points): 15 s on 4 vCPUs (AMD EPYC).", "Our DFT code, r²SCAN single point (24 atoms, 120 k-points): 10 s on 16 vCPUs (AMD EPYC).", "Our DFT code, r²SCAN single point with band energies, 3 runs (24 atoms, 24 k-points): from 13 s (bands at 48 k-points) to 21 s (bands at 61 k-points) on 16 vCPUs, summing to 54 s.", "Our DFT code, HSE06 single point with band energies (24 atoms, 24 k-points, bands at 4 k-points): 2.8 min on 16 vCPUs (AMD EPYC).", "Our DFT code, r²SCAN single point with band energies (24 atoms, 75 k-points, bands at 4 k-points): 31 s on 4 vCPUs (AMD EPYC).", "Our DFT code, r²SCAN DFPT Γ-point phonons, permittivity and Born charges with their ground state (24 atoms, 24 k-points, further k-points of its own for the field's response): 1.8 min on 16 vCPUs (AMD EPYC).", "Our DFT code, r²SCAN DFPT Γ-point phonons with their ground state (24 atoms, 100 k-points): 3.3 min on 16 vCPUs (AMD EPYC).", "pydefect, finite-size charge corrections, 16 runs: 2 to 3 s each on 4 vCPUs (Intel Xeon), summing to 35 s.", "Our DFT code, r²SCAN+rVV10 single point, 6 runs (1 k-point): from 2.2 min (96 atoms) to 3.2 min (97 atoms, spin-polarised, charged cell) on 4 vCPUs (Intel Xeon), summing to 16 min.", "Our DFT code, r²SCAN+rVV10 single point with band energies (24 atoms, 75 k-points, bands at 4 k-points): 58 s on 4 vCPUs (Intel Xeon).", "Its runs, timed or not, include those on the perfect crystal, and any on an element, but not those behind its hull of competing phases."]}}